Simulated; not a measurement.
{"formula": "TaNbMnFe", "space_group": "F-43m", "property": "magnetic ground state among collinear orders", "method": {"name": "r²SCAN", "program": "dft", "known_error": "On metals of V to Ni other than oxides and halides in our tests, it told rightly whether a magnet has a net moment or is an antiferromagnet in 82 of 96, made strong magnets' net moments 14% too large on average, and gave moments to 13 of 22 that have no magnetic order. Its competing phases and elements may have used any of our builds. Put on one zero, their energies agreed within 0.13 meV per atom in nine of ten, but about one magnetic run in fifty ended in another state."}, "notes": ["The moments are spins alone, and a site's is that within a sphere whose radius is about 0.4 of its atom's shortest bond.", "The values with spin–orbit coupling rest on a further run, with no atom moved and the spins started along c. All the others leave it out.", "r²SCAN puts the magnetic metals Cr, Fe and Co too low in energy beside many of their compounds, so one that has been made can seem unstable, most of all where that element is among its competing phases.", "Plain r²SCAN's moments in the antiferromagnetic metals that we tested were about right where the measured ones are large, but 1 to 2 μB too high where those are about 2 μB or less. Plain r²SCAN also gives moments, small or large, to many metals that have no magnetic order."], "caution": "Some of these results are doubtful; see the notes after them.", "values": {"magnetic_order": "antiferromagnetic", "kind_of_order_is_decided_in_this_method": true, "net_moment_μB_per_formula_unit": 0.0, "site_moments_μB": {"Mn": [0.19, -0.19], "Fe": [1.65, -1.65]}, "with_spin_orbit": {"sizes_of_spin_moments_μB": {"Mn": 0.2, "Fe": 1.65}}, "without_it_on_the_same_k_points": {"sizes_of_spin_moments_μB": {"Mn": 0.19, "Fe": 1.66}}, "list_of_orders": [{"order": "the ground state's order (spins opposed in 2/3 of the Fe–Fe pairs at 4.32 Å and none at 6.12 Å)", "energy_meV_per_magnetic_atom": -30}, {"order": "spins opposed in half of the Fe–Fe pairs at 4.32 Å and 1/6 at 6.12 Å", "energy_meV_per_magnetic_atom": -8.9}, {"order": "parallel spins", "energy_meV_per_magnetic_atom": 0}, {"order": "spins opposed in half of the Fe–Fe pairs at 4.32 Å and all at 6.12 Å", "energy_meV_per_magnetic_atom": 53}]}, "structure": {"cell": {"a": 6.113}, "sites": [["Ta", "4a", 0, 0, 0], ["Nb", "4b", 0.5, 0.5, 0.5], ["Mn", "4c", 0.25, 0.25, 0.25], ["Fe", "4d", 0.75, 0.75, 0.75]], "relaxed_in": "r²SCAN", "starting_structure": "a calculated one from the Alexandria database"}, "ground_state": {"method": "r²SCAN", "program": "dft", "energy_above_hull_meV_per_atom": 87}, "notes_on_the_results": {"notes": ["By their coarse meshes of k-points, the list's energies can be several meV off.", "Spins are opposed in 2/3 of the Fe–Fe pairs at 4.32 Å and in none at 6.11 Å. The spins form alternating (100) layers, 3.1 Å apart.", "This is the lowest state found from 14 collinear starts. The list's distances and energies, per Fe, are from rougher runs with fewer k-points, on the structure relaxed from parallel spins. With the two compared states relaxed and with the full k-points, this state lies 29 meV per Fe below parallel spins. The list leaves out the state without moments, which lies at +298."]}}